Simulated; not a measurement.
{"formula": "Hf3S", "space_group": "Cmcm", "property": "optical response and colour of a metal", "method": {"name": "r²SCAN", "program": "dft", "known_error": "In our tests on 21 metals, its reflectance near 633 nm missed the measured one by 4 percentage points in the median, but by 19 to 28 in copper, TiN and AuAl₂, and in an earlier test by 38 in VN."}, "notes": ["The spectrum is that of independent particles, without local fields or spin–orbit coupling. The free electrons' damping isn't calculated, but taken as 0.1 eV. The transitions between bands are smeared by 0.1 eV, and their lifetimes, which would smooth peaks and dips, are left out.", "A reflectance is a flat surface's at normal incidence, and the colour is that of its mirror reflection in daylight. They and ε are means over polarisations. The film is free-standing and has that mean ε, and the sunlight is AM1.5G. The sphere is far smaller than the wavelength, and a value for a range is a mean over photon energy.", "The lowest plasmon is taken as the first energy at which ε₁ rises through zero with an ε₂ under 2, or under 5 if that zero is sharp. The strongest peak of energy loss can lie far higher. Over 8 eV ε₁ often grazes zero, so the plasmon can be many eV wide, and another zero could have counted. Its energy hasn't been tested against measurement."], "structure": {"cell": {"a": 3.471, "b": 10.084, "c": 8.604}, "sites": [["Hf", "4c", 0, 0.0666, 0.25], ["Hf", "8f", 0, 0.3647, 0.0448], ["S", "4c", 0, 0.7782, 0.25]], "relaxed_in": "r²SCAN", "starting_structure": "a calculated one from the Alexandria database"}, "values": {"unscreened_plasma_energy_of_free_electrons_eV": 3.14, "least_unscreened_plasma_energy_over_polarisations_eV": 2.64, "polarisation_of_plasmon_and_onset": "along a", "lowest_plasmon_eV": 20.13, "interband_onset_eV": null, "reflectance_percent": {"450 nm": 50, "550 nm": 55, "633 nm": 55, "650 nm": 56}, "permittivity_at_633_nm": {"ε1": 3.8, "ε2": 25}, "interband_ε2": {"0.5 eV": 53, "0.75 eV": 36, "1 eV": 31, "1.25 eV": 29, "1.5 eV": 23, "2 eV": 24, "3 eV": 16, "5 eV": 8.4}, "colour_CIELAB": {"L*": 79, "a*": -2, "b*": 4, "C*": 5}, "sunlight_absorbed_by_an_opaque_piece_percent": 44, "daylight_through_a_10_nm_film_percent": 19, "width_of_hyperbolic_range_eV": 0.0, "absorption_of_a_small_sphere_in_water_um2_per_um3": {"400 to 700 nm": 13, "700 to 1350 nm": 4.5}, "mean_interband_ε2_from_800_to_2500_nm": 33}, "ground_state": {"method": "r²SCAN", "program": "dft", "energy_above_hull_meV_per_atom": 95, "magnetic_order": "none"}, "notes_on_the_results": {"notes": ["The free electrons' plasma energy is 3.14 eV (3.6 along a, 3.1 along b and 2.6 along c). The plasmon is given for light polarised along a, where the crystal conducts best. That polarisation's ε₁ first rises through zero at 1.35 eV, but with an ε₂ of 22 that is too damped to count as a plasmon. The lowest zero that is sharp, or has little loss, is the plasmon at 20.13 eV.", "For light polarised along a, the ε₂ of the transitions between bands is already over 1 at 0.3 eV, the lowest energy that is looked at, so no onset is given. A clear window, in which it stays under 1 just above the plasmon, is looked for only where the plasmon lies under 5 eV.", "At 633 nm, by axis, ε is −1.0 + 24i along a, 8.7 + 29i along b and 3.8 + 22i along c. Depending on the polarisation, it reflects 57% along a, 56% along b and 53% along c, a contrast of 4 points.", "The absorption of a small sphere of it in water has no strong, clear peak between 0.5 and 5 eV, but rises to 54 μm² per μm³ by 5 eV. The sphere's plasmon needs ε₁ near −3.5 and a small ε₂.", "From 1.90 eV to 3.91 eV, ε₁ is negative for one polarisation and positive for another, and that is the widest of several such stretches. But to count as hyperbolic it has to be larger in size than ε₂ in both, and no such range is 0.05 eV wide. Within that stretch it comes nearest at 3.06 eV, where ε is 3.1 + 13i along a, −4.2 + 18i along b and 0.89 + 15i along c."]}, "run_times": {"this_property": ["r²SCAN single point with independent-particle optics (8 atoms, 432 k-points, 75 empty bands): 37 min on 4 vCPUs (AMD EPYC)."]}}